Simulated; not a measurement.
{"defect": "interstitial H", "place": "3.2 Å inside the electrode from interface 1", "stack": "amorphous SiO₂ between TaN(001) electrodes with 4.0 more O per nm²", "series": ["Interstitial H, in a stack of amorphous SiO₂ between TaN(001) electrodes with 4.0 more O per nm², by its depth", "Interstitial H inside the electrode, for amorphous SiO₂ between electrodes, by the electrode"], "model": "The clean cell has 281 atoms and an area of 126 Å², with sides of 11.2 and 11.2 Å. It repeats the electrode and the oxide with no vacuum, so it's a shorted capacitor with two interfaces, whose outer planes of metal are 19.9 Å apart. The electrode is 5 atomic planes of stoichiometric rock-salt TaN(001). It has r²SCAN's lattice. The oxide has 5 O atoms beyond its formula for each interface. The learned potential PET-MAD melted the oxide and cooled it over 19 ps to its bulk's density, with springs that kept the electrode whole, the silica fully bonded and the layers from mixing. r²SCAN took the lowest of 3 such stacks, tried 28 local disturbances on it (none of the last round lowered it by over 0.06 eV), and relaxed its atoms and period. It is one model, and a real interface has many structures. A barrier comes from a straight line through the oxide's inner potentials, extended towards the metal, though in a glass they can bend. ", "method": "Plane-wave PAW DFT, with waves that fade out about a cutoff of 510 eV and end at 561, a shifted 2×2×1 k-mesh and 0.2 eV of Gaussian smearing, extrapolated to none. The meta-GGA r²SCAN relaxed all the atoms. The screened hybrid HSE06, the meta-GGA LAK and the GGA PBEsol are single points on its structures. Each functional's last run had a search for lower electronic states, and a free spin unless a note says otherwise. A hybrid gives the oxide the widest gap of these, and is the least suited to the metal. The learned potential PET-MAD tried it in 14 voids of this region, and relaxed 26 more starts around the best. r²SCAN relaxed 5 of the resulting forms. Before r²SCAN's lowest form was chosen, another learned potential relaxed 64 distortions of the best so far, and r²SCAN relaxed 3 of the new forms that it gave. The lattice is the clean stack's. Every formation energy includes r²SCAN's step to a 4×4×1 mesh, which is +0.02 eV. The oxide's band edges are its bulk's in the same functional, lined up by the potential at its inner atoms. A glass's lie in the tails of its bands. The cell is neutral, so any charge on the defect comes from the electrodes, whose Fermi level sets it. Every value is for this cell's 8.0 × 10¹³ defects per cm², with no correction to a lone defect. Inside the oxide that density favours smaller charges, lowers a positive defect's levels and raises a negative one's. No value has vibrations or temperature.", "known_errors": "Against 10 measured barriers for electrons, in stacks with stoichiometric interfaces, HSE06 was 1.34 eV off on average (42% of their size), mostly too low. That failed our check, as it did no better between like cases than predicting no change. Against 8 measured barriers for electrons, in stacks with oxidised interfaces, HSE06 was 0.80 eV off on average (25% of their size), mostly too low. That failed our check, as it did no better between like cases than predicting no change. A defect's shift of the barrier had the measured sign in 9 of 9 cases in HSE06, as a median over sites, though 7 of those medians were under 0.1 eV. No formation energy or size of a shift was checked. Where this model's barriers differ from a real gate's, a defect inside the oxide can take another charge there, and its energy differs by about its charge times that. In r²SCAN, doubling the cell's area (at one k-point) lowered the formation energies of charged defects inside the oxide by 0.07 to 0.21 eV in HfO₂ (four cases, averaging 3.5% of their mean size) and by 0.4 to 0.5 eV in SiO₂ (three, 23%). It moved two in amorphous Al₂O₃ by −0.1 and +0.7 eV, the second of which had rebuilt the small cell's glass, and two at an interface by up to 0.06 eV. A harder search, from other random starts, agreed within 0.02 eV in 22 of 23 sampled cases, and lowered one O vacancy in a glass by 1.4 eV (23%). Both used only PET-MAD. Further starts from another learned potential lowered 5 of 50 cases by over 0.1 eV, by a median of 0.4 eV (19%) and up to 4.8, and the method says whether this case had those. No search annealed, so a lower form can still be missed, above all in a glass.", "conventions": "A formation energy exchanges atoms with H₂ molecules. Edges and peaks count from the Fermi level, and the near atoms' places from the defect, with z rising through the oxide from interface 1 to 2. The barrier runs from the Fermi level to the oxide's conduction edge. The bands' shift fades towards a far electrode because the two are shorted. The barrier's shift follows that of the bands back to the nearer interface, and a positive one raises the electrode's effective work function.", "formation_energy_eV": {"HSE06": 1.48, "LAK": 1.23, "r²SCAN": 1.37, "PBEsol": 1.38}, "electron_barrier_of_the_clean_interface_eV": {"HSE06": 3.34, "LAK": 2.73, "r²SCAN": 3.01, "PBEsol": 2.63}, "shift_of_that_barrier_eV": {"HSE06": -0.09, "LAK": -0.08, "r²SCAN": -0.07, "PBEsol": -0.06}, "agreement_of_the_functionals": {"formation_energy": "the same sign in all, with a spread of 0.25 eV, or 18% of its mean size", "shift_of_the_barrier": "the same sign in all, with a spread of 0.03 eV, or 40% of its mean size"}, "relaxed_structure": {"r²SCAN": {"bonds_angstrom": {"H282": {"Ta64": 1.78, "Ta102": 1.79, "Ta93": 1.87}}, "broken_bonds_angstrom": {"Ta64–N82": 3.19}, "largest_move_of_a_host_atom_angstrom": {"within 5 Å": 0.68, "beyond": 0.28}, "near_atoms_angstrom": {"H282": [0.0, 0.0, 0.0], "Ta64": [-0.71, 0.55, -1.54], "Ta102": [1.2, 0.95, 0.93], "Ta93": [-0.32, -1.5, 1.07], "N82": [-0.9, 0.5, 1.65], "N59": [-0.49, -1.68, -1.3], "N70": [1.52, 0.86, -1.35], "N99": [1.81, -1.22, 0.86], "Ta77": [1.71, -1.37, -1.43], "Ta86": [-1.15, 2.48, 0.93], "N60": [-2.87, 0.03, -0.97], "Ta94": [-2.95, 0.01, 1.31], "Ta74": [0.82, 2.93, -1.11], "N54": [-1.37, 2.7, -1.25], "N89": [-2.54, -2.14, 1.07], "N92": [0.95, 3.21, 0.99], "N122": [1.37, 0.94, 3.09]}}}, "other_minima_without_the_electronic_search": {"r²SCAN": [{"eV_higher": 0.05, "bonded_to": "three Ta"}, {"eV_higher": 0.1, "bonded_to": "three Ta"}, {"eV_higher": 0.17, "bonded_to": "four Ta"}, {"eV_higher": 0.59, "bonded_to": "four Ta"}]}, "electrons": {"HSE06": {"oxide_edges_nearest_the_defect_in_the_clean_stack_eV": {"valence": -4.13, "conduction": 3.34}, "bader_charges": {"H282": -0.51, "Ta64": 1.55, "Ta102": 1.87, "Ta93": 2.07}, "their_changes_from_the_clean_stack": {"Ta64": -0.13, "Ta102": -0.16, "Ta93": 0.15}, "spin_on_the_near_atoms_muB": 0.0, "shift_of_the_oxide's_bands_eV_by_distance_from_that_interface": {"4 Å": -0.07, "7 Å": -0.06, "10 Å": -0.04, "13 Å": -0.02, "16 Å": 0.0}}, "LAK": {"oxide_edges_nearest_the_defect_in_the_clean_stack_eV": {"valence": -3.49, "conduction": 2.73}, "bader_charges": {"H282": -0.56, "Ta64": 1.62, "Ta102": 1.95, "Ta93": 2.15}, "their_changes_from_the_clean_stack": {"Ta64": -0.11, "Ta102": -0.15, "Ta93": 0.15}, "spin_on_the_near_atoms_muB": 0.0, "shift_of_the_oxide's_bands_eV_by_distance_from_that_interface": {"4 Å": -0.06, "7 Å": -0.05, "10 Å": -0.04, "13 Å": -0.02, "16 Å": 0.0}}, "r²SCAN": {"oxide_edges_nearest_the_defect_in_the_clean_stack_eV": {"valence": -3.36, "conduction": 3.01}, "bader_charges": {"H282": -0.51, "Ta64": 1.54, "Ta102": 1.86, "Ta93": 2.05}, "their_changes_from_the_clean_stack": {"Ta64": -0.12, "Ta102": -0.14, "Ta93": 0.14}, "spin_on_the_near_atoms_muB": 0.0, "shift_of_the_oxide's_bands_eV_by_distance_from_that_interface": {"4 Å": -0.05, "7 Å": -0.05, "10 Å": -0.03, "13 Å": -0.02, "16 Å": 0.0}}, "PBEsol": {"oxide_edges_nearest_the_defect_in_the_clean_stack_eV": {"valence": -3.0, "conduction": 2.63}, "bader_charges": {"H282": -0.46, "Ta64": 1.45, "Ta102": 1.76, "Ta93": 1.93}, "their_changes_from_the_clean_stack": {"Ta64": -0.13, "Ta102": -0.13, "Ta93": 0.12}, "spin_on_the_near_atoms_muB": 0.0, "shift_of_the_oxide's_bands_eV_by_distance_from_that_interface": {"4 Å": -0.04, "7 Å": -0.04, "10 Å": -0.02, "13 Å": -0.01, "16 Å": 0.0}}}, "run_times": ["survey of an interstitial's places with the learned potential PET-MAD (282 atoms): 132 s on 16 vCPUs (AMD EPYC).", "search of the defect's forms with the learned potential PET-MAD (282 atoms): 416 s on 16 vCPUs (AMD EPYC).", "relaxation with r²SCAN, 10 runs (281 to 282 atoms): 135 to 2,407 s each on 16 vCPUs (AMD EPYC, AMD EPYC 9755, Intel Xeon, Intel Xeon Platinum 8488C).", "single point with r²SCAN, 4 runs (281 to 282 atoms): 427 to 1,803 s each on 32 vCPUs (AMD EPYC, AMD EPYC 9755, Intel Xeon).", "relaxations with a learned potential, and not DFT (282 atoms): 13 s on one shared H100.", "single point with HSE06 (281 atoms): 192 s on one H200.", "run in the DFT code that needed a larger machine (282 atoms): 6,009 s on 60 vCPUs (Intel Xeon).", "single point with HSE06 (282 atoms): 264 s on one H100.", "single point with LAK, 2 runs (281 to 282 atoms): 858 to 1,850 s each on 32 vCPUs (AMD EPYC, Intel Xeon).", "single point with PBEsol, 2 runs (281 to 282 atoms): 390 to 1,368 s each on 32 vCPUs (AMD EPYC, Intel Xeon)."]}